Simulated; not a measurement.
{"series": "β-Hydride elimination from X in GeX4, in the gas", "what_changes": "the ligand X", "about": "These values are gathered from the members' own records, and the series may have further members that aren't given here. A pair of members is compared in the methods that have both. The methods disagree on it if two put it in opposite orders, each by more than any stated margin, and it's otherwise too close to tell if one is within that margin. Signs are counted likewise. A percentage is null where the mean size is within the margin. Agreement between methods doesn't show that they're right.", "quantities": [{"quantity": "the reaction's enthalpy at 298 K, in kJ/mol", "methods_and_checks": ["Single points, in Gaussian bases, on PBE0-D3(BJ) structures, with shared vibrational and spin–orbit terms. CCSD(T) is in a triple-zeta basis, with MP2's correction to quadruple zeta. A member may never have been made. The check that follows covers only the members that are marked as within it. On 16 measured enthalpies of reductive elimination (of H2, CH4, SiH4 or a halogen, mostly from groups 13 and 14), ωB97M-V is off by a mean of 11 kJ/mol (3.7%), and passes the marks that were set beforehand."], "members": [{"member": "GeEt4 (X = Et)", "ωB97M-V": 117.1, "PBE0-D3(BJ)": 129.5, "r²SCAN-D4": 119.9, "ωB97M(2)": 118.7, "CCSD(T)": 115.2}, {"member": "Ge(nPr)4 (X = nPr, propyl)", "ωB97M-V": 107.4, "PBE0-D3(BJ)": 116.7, "r²SCAN-D4": 106.9, "ωB97M(2)": 109.4, "CCSD(T)": 107.2}, {"member": "Ge(iPr)4 (X = iPr, isopropyl)", "ωB97M-V": 96.5, "PBE0-D3(BJ)": 104.4, "r²SCAN-D4": 93.8, "ωB97M(2)": 97.5, "CCSD(T)": 96.3}, {"member": "Ge(iBu)4 (X = iBu, isobutyl)", "ωB97M-V": 101.9, "PBE0-D3(BJ)": 106.7, "r²SCAN-D4": 96.5, "ωB97M(2)": 102.7}, {"member": "Ge(tBu)4 (X = tBu, tert-butyl)", "ωB97M-V": 59.2, "PBE0-D3(BJ)": 61.6, "r²SCAN-D4": 50.6, "ωB97M(2)": 60.1}, {"member": "Ge(vinyl)4 (X = vinyl, vinyl)", "ωB97M-V": 166.5, "PBE0-D3(BJ)": 185.7, "r²SCAN-D4": 175.9, "ωB97M(2)": 164.1, "CCSD(T)": 163.1}, {"member": "Ge(NHMe)4 (X = NHMe, methylamido)", "ωB97M-V": 128.2, "PBE0-D3(BJ)": 138.3, "r²SCAN-D4": 132.2, "ωB97M(2)": 129.6, "CCSD(T)": 126.4}, {"member": "Ge(NMe2)4 (X = NMe2, dimethylamido)", "ωB97M-V": 115.7, "PBE0-D3(BJ)": 120.7, "r²SCAN-D4": 113.7, "ωB97M(2)": 116.5, "CCSD(T)": 114.4}, {"member": "Ge(NEtMe)4 (X = NEtMe, ethylmethylamido)", "ωB97M-V": 105.5, "PBE0-D3(BJ)": 106.3, "r²SCAN-D4": 97.7, "ωB97M(2)": 103.1}, {"member": "Ge(NEt2)4 (X = NEt2, diethylamido)", "ωB97M-V": 97.4, "PBE0-D3(BJ)": 96.9, "r²SCAN-D4": 88.2, "ωB97M(2)": 94.7}, {"member": "Ge(NiPr2)4 (X = NiPr2, diisopropylamido)", "ωB97M-V": 17.9, "PBE0-D3(BJ)": 12.9, "r²SCAN-D4": 1.0, "ωB97M(2)": 13.4}, {"member": "Ge(OMe)4 (X = OMe, methoxo)", "ωB97M-V": 127.2, "PBE0-D3(BJ)": 133.5, "r²SCAN-D4": 134.3, "ωB97M(2)": 128.5, "CCSD(T)": 128.4}, {"member": "Ge(OEt)4 (X = OEt, ethoxo)", "ωB97M-V": 108.1, "PBE0-D3(BJ)": 110.6, "r²SCAN-D4": 110.1, "ωB97M(2)": 109.3, "CCSD(T)": 111.5}, {"member": "Ge(OiPr)4 (X = OiPr, isopropoxo)", "ωB97M-V": 99.2, "PBE0-D3(BJ)": 99.3, "r²SCAN-D4": 99.2, "ωB97M(2)": 101.8}], "agreement": {"margin": 4.0, "all methods": {"on_each_member's_sign": {"agree": 13, "disagree": 0, "too_close_to_tell": 1}, "on_each_pair's_order": {"agree": 73, "disagree": 2, "too_close_to_tell": 16}}, "PBE0-D3(BJ) against ωB97M-V": {"on_each_member's_sign": {"agree": 14, "disagree": 0}, "on_each_pair's_order": {"agree": 76, "disagree": 0, "too_close_to_tell": 15}, "mean_difference": 5.38, "mean_absolute_difference_as_percent_of_the_mean_size": 6.0, "mean_absolute_difference_in_changes_between_members_as_percent_of_their_mean_size": 20.1}, "r²SCAN-D4 against ωB97M-V": {"on_each_member's_sign": {"agree": 13, "disagree": 0, "too_close_to_tell": 1}, "on_each_pair's_order": {"agree": 77, "disagree": 0, "too_close_to_tell": 14}, "mean_difference": -1.99, "mean_absolute_difference_as_percent_of_the_mean_size": 5.4, "mean_absolute_difference_in_changes_between_members_as_percent_of_their_mean_size": 23.5}, "ωB97M(2) against ωB97M-V": {"on_each_member's_sign": {"agree": 14, "disagree": 0}, "on_each_pair's_order": {"agree": 80, "disagree": 0, "too_close_to_tell": 11}, "mean_difference": 0.114, "mean_absolute_difference_as_percent_of_the_mean_size": 1.8, "mean_absolute_difference_in_changes_between_members_as_percent_of_their_mean_size": 6.6}, "CCSD(T) against ωB97M-V": {"on_each_member's_sign": {"agree": 8, "disagree": 0}, "on_each_pair's_order": {"agree": 23, "disagree": 0, "too_close_to_tell": 5}, "mean_difference": -0.525, "mean_absolute_difference_as_percent_of_the_mean_size": 1.4, "mean_absolute_difference_in_changes_between_members_as_percent_of_their_mean_size": 10.6}}}, {"quantity": "the saddle point's enthalpy over the separate reactants at 298 K, in kJ/mol", "methods_and_checks": ["Single points, in Gaussian bases, on PBE0-D3(BJ) structures, with shared vibrational and spin–orbit terms. CCSD(T) is in a triple-zeta basis, with MP2's correction to quadruple zeta. A member may never have been made. The check that follows covers only the members that are marked as within it. A check on 9 measured activation energies (of β-hydride elimination from alkyls of B, Al and Ga, and of the decay of SiH4, Si2H6 and GeH4) missed its marks, as only 5 gave a saddle in PBE0. With ωB97M-V added for such saddles, 9 of the same cases give one, and ωB97M-V is off by a mean of 10 kJ/mol (6.3%), and most on Si2H6, whose saddle lies under its products. Its changes between like molecules are 83% off, and too few are clear for a verdict."], "members": [{"member": "GeEt4 (X = Et)", "ωB97M-V": 372.0, "PBE0-D3(BJ)": 363.1, "r²SCAN-D4": 354.7, "ωB97M(2)": 379.0, "CCSD(T)": 380.7}, {"member": "Ge(nPr)4 (X = nPr, propyl)", "ωB97M-V": 356.2, "PBE0-D3(BJ)": 347.2, "r²SCAN-D4": 338.3, "ωB97M(2)": 362.4, "CCSD(T)": 363.8}, {"member": "Ge(iPr)4 (X = iPr, isopropyl)", "ωB97M-V": 380.4, "PBE0-D3(BJ)": 368.6, "r²SCAN-D4": 355.0, "ωB97M(2)": 385.5, "CCSD(T)": 383.6}, {"member": "Ge(iBu)4 (X = iBu, isobutyl)", "ωB97M-V": 352.4, "PBE0-D3(BJ)": 340.6, "r²SCAN-D4": 330.8, "ωB97M(2)": 355.4}, {"member": "Ge(tBu)4 (X = tBu, tert-butyl)", "ωB97M-V": 393.8, "PBE0-D3(BJ)": 374.1, "r²SCAN-D4": 365.2, "ωB97M(2)": 399.4}, {"member": "Ge(vinyl)4 (X = vinyl, vinyl)", "ωB97M-V": 363.6, "PBE0-D3(BJ)": 351.0, "r²SCAN-D4": 334.5, "ωB97M(2)": 370.0, "CCSD(T)": 370.5}, {"member": "Ge(NHMe)4 (X = NHMe, methylamido)", "ωB97M-V": 308.0, "PBE0-D3(BJ)": 299.5, "r²SCAN-D4": 284.6, "ωB97M(2)": 310.9, "CCSD(T)": 311.9}, {"member": "Ge(NMe2)4 (X = NMe2, dimethylamido)", "ωB97M-V": 309.6, "PBE0-D3(BJ)": 297.5, "r²SCAN-D4": 281.5, "ωB97M(2)": 310.6, "CCSD(T)": 311.2}, {"member": "Ge(NEtMe)4 (X = NEtMe, ethylmethylamido)", "ωB97M-V": 293.4, "PBE0-D3(BJ)": 281.2, "r²SCAN-D4": 265.8, "ωB97M(2)": 292.8}, {"member": "Ge(NEt2)4 (X = NEt2, diethylamido)", "ωB97M-V": 292.8, "PBE0-D3(BJ)": 280.1, "r²SCAN-D4": 265.2, "ωB97M(2)": 291.3}, {"member": "Ge(NiPr2)4 (X = NiPr2, diisopropylamido)", "ωB97M-V": 272.9, "PBE0-D3(BJ)": 256.4, "r²SCAN-D4": 239.6, "ωB97M(2)": 270.8}, {"member": "Ge(OMe)4 (X = OMe, methoxo)", "ωB97M-V": 271.1, "PBE0-D3(BJ)": 260.7, "r²SCAN-D4": 251.7, "ωB97M(2)": 275.4, "CCSD(T)": 278.4}, {"member": "Ge(OEt)4 (X = OEt, ethoxo)", "ωB97M-V": 254.7, "PBE0-D3(BJ)": 244.6, "r²SCAN-D4": 231.0, "ωB97M(2)": 257.8, "CCSD(T)": 261.6}, {"member": "Ge(OiPr)4 (X = OiPr, isopropoxo)", "ωB97M-V": 241.0, "PBE0-D3(BJ)": 231.5, "r²SCAN-D4": 217.8, "ωB97M(2)": 244.2}], "agreement": {"margin": 4.0, "all methods": {"on_each_member's_sign": {"agree": 14, "disagree": 0}, "on_each_pair's_order": {"agree": 84, "disagree": 0, "too_close_to_tell": 7}}, "PBE0-D3(BJ) against ωB97M-V": {"on_each_member's_sign": {"agree": 14, "disagree": 0}, "on_each_pair's_order": {"agree": 86, "disagree": 0, "too_close_to_tell": 5}, "mean_difference": -11.8, "mean_absolute_difference_as_percent_of_the_mean_size": 3.7, "mean_absolute_difference_in_changes_between_members_as_percent_of_their_mean_size": 5.5}, "r²SCAN-D4 against ωB97M-V": {"on_each_member's_sign": {"agree": 14, "disagree": 0}, "on_each_pair's_order": {"agree": 84, "disagree": 0, "too_close_to_tell": 7}, "mean_difference": -24.7, "mean_absolute_difference_as_percent_of_the_mean_size": 7.8, "mean_absolute_difference_in_changes_between_members_as_percent_of_their_mean_size": 9.2}, "ωB97M(2) against ωB97M-V": {"on_each_member's_sign": {"agree": 14, "disagree": 0}, "on_each_pair's_order": {"agree": 87, "disagree": 0, "too_close_to_tell": 4}, "mean_difference": 3.11, "mean_absolute_difference_as_percent_of_the_mean_size": 1.2, "mean_absolute_difference_in_changes_between_members_as_percent_of_their_mean_size": 5.8}, "CCSD(T) against ωB97M-V": {"on_each_member's_sign": {"agree": 8, "disagree": 0}, "on_each_pair's_order": {"agree": 26, "disagree": 0, "too_close_to_tell": 2}, "mean_difference": 5.76, "mean_absolute_difference_as_percent_of_the_mean_size": 1.8, "mean_absolute_difference_in_changes_between_members_as_percent_of_their_mean_size": 5.1}}}]}